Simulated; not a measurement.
{"material": "amorphous Sn₃₈Zn₃₄Ga₂₈ oxide", "nominal_atomic_percent": {"Ga": 11.11, "O": 60.32, "Sn": 15.08, "Zn": 13.49}, "how_its_cells_were_made": "The learned potential PET-MAD-S 1.6 cooled 6 melts of about 100 atoms (starting temperature 3300 to 3800 K) at 72 to 83 K/ps, with its pressure corrected to DFT's, to 45% of their starting temperature, and then to 300 K in a few ps. VASP, in r²SCAN+rVV10 without spin, then relaxed each glass's atoms and volume at 0 K. Springs kept the hot anions from pairing. So fast a quench leaves more disorder than a real glass has, and the composition may really crystallise or unmix.", "cell": "Number 1 of 6. One cell's values scatter about the glass's.", "atoms_in_the_cell": {"Ga": 12, "O": 62, "Sn": 15, "Zn": 14}, "structure": {"method": "A learned potential's quench, last relaxed in r²SCAN+rVV10 by our DFT code.", "cubic_cell_side_angstrom": 10.726, "positions_angstrom": {"Ga": [[7.13, 4.26, 10.35], [9.52, 6.67, 9.98], [1.05, 2.6, 8.12], [2.2, 6.85, 9.38], [4.96, 1.98, 6.09], [0.06, 2.0, 2.45], [8.12, 1.19, 4.53], [6.81, 8.64, 3.96], [5.79, 8.61, 1.14], [1.77, 4.9, 2.9], [4.54, 10.25, 8.58], [4.13, 3.98, 8.95]], "O": [[10.01, 0.29, 2.65], [7.44, 8.28, 2.05], [8.24, 7.8, 4.69], [4.26, 8.42, 8.14], [5.95, 9.05, 5.63], [2.37, 3.43, 9.02], [2.36, 5.78, 4.59], [1.72, 1.49, 1.78], [10.06, 6.14, 5.63], [3.36, 2.91, 5.35], [0.39, 9.39, 0.76], [6.36, 0.05, 8.66], [8.54, 9.2, 7.45], [4.23, 1.68, 2.06], [4.52, 0.83, 4.48], [7.56, 2.52, 9.85], [4.98, 6.65, 4.5], [6.59, 4.1, 1.38], [9.54, 0.26, 5.29], [5.47, 6.55, 1.07], [3.63, 5.74, 9.83], [1.15, 3.21, 3.64], [7.3, 10.41, 3.64], [8.21, 5.42, 3.16], [6.82, 6.7, 6.94], [8.51, 0.2, 0.17], [0.72, 1.2, 9.86], [6.08, 8.5, 10.07], [0.57, 3.88, 6.74], [5.89, 10.53, 1.04], [1.89, 8.78, 3.06], [6.96, 2.09, 3.26], [8.07, 3.8, 7.27], [3.23, 8.48, 5.55], [9.12, 1.0, 8.29], [0.82, 1.31, 6.85], [10.08, 8.39, 2.85], [9.39, 6.43, 8.19], [0.62, 6.37, 10.43], [0.24, 8.97, 5.82], [5.02, 8.9, 2.92], [1.79, 6.67, 7.66], [0.36, 6.04, 2.49], [2.17, 4.26, 1.14], [5.91, 3.88, 5.29], [6.89, 1.31, 6.05], [0.89, 9.5, 8.31], [1.77, 0.47, 4.45], [9.38, 2.6, 4.01], [10.39, 3.49, 9.27], [8.96, 8.31, 10.48], [4.52, 3.33, 10.65], [5.23, 3.03, 7.73], [6.05, 5.09, 9.11], [4.12, 0.51, 7.06], [3.81, 4.2, 3.01], [4.39, 5.58, 6.88], [3.41, 0.23, 9.91], [2.96, 6.6, 2.03], [2.47, 8.28, 10.54], [8.44, 5.48, 0.1], [9.57, 2.81, 1.27]], "Sn": [[4.16, 4.96, 1.13], [0.28, 9.86, 4.0], [9.53, 1.82, 10.13], [4.15, 4.76, 4.93], [8.76, 7.37, 6.53], [9.13, 9.49, 1.44], [6.36, 4.71, 7.08], [10.24, 10.51, 7.14], [1.59, 10.11, 10.07], [2.88, 1.98, 3.5], [8.1, 3.56, 2.62], [5.66, 0.58, 2.85], [4.94, 7.55, 6.46], [1.17, 7.62, 1.48], [3.48, 7.72, 3.64]], "Zn": [[5.28, 6.87, 9.62], [7.72, 9.31, 9.35], [3.22, 10.47, 5.57], [6.59, 0.94, 10.46], [1.01, 4.3, 10.41], [7.5, 2.02, 7.81], [6.9, 10.23, 6.75], [7.36, 6.26, 1.64], [3.16, 1.93, 0.4], [9.73, 4.61, 7.61], [1.15, 5.64, 6.14], [0.2, 2.57, 5.35], [1.74, 8.38, 6.89], [9.64, 6.58, 3.76]]}}, "density": {"method": "The volume that VASP's r²SCAN+rVV10 gave after the learned potential's quench.", "known_error": "It was 4% from the measured density (root mean square) in 45 oxide glasses and dense films.", "g_per_cm3": 6.09}, "thermal_conductivity": {"method": "Calculated by the harmonic theory of Allen and Feldman, in r²SCAN+rVV10 without spin, by our plane-wave PAW DFT code. That relaxed the cell's atoms again at its volume, to 0.003 eV/Å, and found its force constants by perturbation theory, at 500 eV and Γ. They were interpolated to 4×4×4 wavevectors, with the long-ranged forces of the Born charges. A mode's diffusivity sums its couplings to the others by the heat flux, and we gave that sum's delta function a Gaussian's standard deviation of 1 meV, which is four spacings of the lower half of the modes. The modes have Bose–Einstein statistics, and the structure is frozen at every temperature. Anharmonicity, the long free paths of sound waves, any electrons' heat and a film's interfaces are left out.", "known_error": "It usually reads low, and it failed its check on films. For about 55 bulk oxide glasses at room temperature, it gave a median 0.8 of the measured value, and 0.65 to 1.1 for eight in ten. About a quarter of those were measured as diffusivities, which we multiplied by our own heat capacities. For 19 oxide and nitride films the median was 0.8 too, but that range was 0.5 to 1.6, and it predicted the changes between one laboratory's films no better than assuming none. In–Zn and In–Ga–Zn oxides read 0.45 to 0.75, and no oxide of Hf or Zr could be checked. Other temperatures are nearly unchecked, and the cold values can be much lower still, as Si₃N₄'s was at 100 K.", "cautions": ["Some of these results are doubtful; see the notes after them."], "at_300_k_w_per_m_k": 0.845, "along_x_y_and_z_at_300_k_w_per_m_k": [0.772, 0.869, 0.894], "by_temperature_w_per_m_k": {"100 K": 0.469, "150 K": 0.622, "200 K": 0.725, "250 K": 0.796, "300 K": 0.845, "400 K": 0.905, "500 K": 0.937, "600 K": 0.956}, "notes_on_the_results": {"cautions": ["In this cell, the Bragg reflections are near or over our limit for a glass, so there may be some crystalline order."]}}, "dielectric_response": {"method": "Perturbation theory in r²SCAN+rVV10 by our DFT code, on a shifted 2×2×2 mesh, with the ions' part from the harmonic modes at Γ. One soft mode can dominate that part in a cell.", "known_error": "These weren't themselves checked against measurements. In 356 oxide cells both constants were a median 2% above those of a method in VASP, whose static constant erred by about 25% against measured oxides. That one was 1.6 to 1.8 times too high for five of nine films with much La or Zr, and only 0.4 to 0.6 of the four highest measured constants, those of Nb₂O₅, SrTa₂O₆, LaLuO₃ and a bismuth borate.", "electronic_dielectric_constant": 4.09, "static_dielectric_constant": 14.6, "mean_born_charges_e": {"Ga": 3.04, "O": -2.05, "Sn": 4.01, "Zn": 2.2}}, "run_times": ["r²SCAN+rVV10 relaxation, perturbation theory with a field and Allen–Feldman sums in our DFT code (103 atoms): 844 s on 16 vCPUs (AMD EPYC)."]}